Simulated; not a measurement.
{"formula": "BaAu2Bi4", "space_group": "P4_2/mnm", "property": "electric field gradients and quadrupole couplings", "method": {"name": "r²SCAN+rVV10", "program": "dft", "known_error": "These runs use's own PAW data, which differ from the ground state's."}, "notes": ["Spin–orbit coupling is left out, which can move the gradients at and beside Au and Bi. In our tests it moved some heavy elements' by next to nothing, and Bi's in Bi₂Se₃ by over half."], "caution": "Some of these results are doubtful; see the notes after them.", "values": {"sites": {"Ba": {"Vzz_1e21_V_per_m2": -1.74, "asymmetry": 0.23, "isotope": "137Ba", "quadrupole_coupling_size_MHz": 9.94, "highest_NQR_line_MHz": 5.02}, "Au": {"Vzz_1e21_V_per_m2": -1.4, "asymmetry": 0.9, "isotope": "197Au", "quadrupole_coupling_size_MHz": 18.5, "highest_NQR_line_MHz": 10.4}, "Bi": {"Vzz_1e21_V_per_m2": -33.4, "asymmetry": 0.38, "Vzz_axis": "at right angles to c", "isotope": "209Bi", "quadrupole_coupling_size_MHz": 341, "highest_NQR_line_MHz": 56.1}}}, "structure": {"cell": {"a": 9.472, "c": 4.59}, "sites": [["Ba", "2a", 0, 0, 0], ["Au", "4f", 0.2869, 0.2869, 0], ["Bi", "8i", 0.1866, 0.5808, 0]], "relaxed_in": "r²SCAN+rVV10", "starting_structure": "a calculated one from the Alexandria database"}, "ground_state": {"method": "r²SCAN+rVV10", "program": "dft", "energy_above_hull_meV_per_atom": 68, "magnetic_order": "none"}, "notes_on_the_results": {"notes": ["The gradients are for atoms at rest. Vzz is the tensor's principal value of largest size. A coupling is the size of eQVzz/h, for the isotope's tabulated quadrupole moment Q (Stone, IAEA, INDC(NDS)-0833, 2021, and for Bi arXiv:2503.19488).", "By Löwdin's projections in the DFT code, Bi's p orbital along the axis of Vzz holds 1.15 electrons, and the two across it 1.05 each on average. These counts move charge from anions to cations, so they compare only between sites with like neighbours, and to about 0.03 electron. In our tests an imbalance of under 0.2 electron followed the gradient poorly.", "The gradient at Au is less sure than the known error says. Those of linear gold(I) were 11 to 38% too small, and those of square-planar gold(III) up to 1.9 mm/s off, most of all where the measured one is near zero.", "At Ba and Au, a coarser mesh of k-points may change the gradient by up to a quarter, or by 0.04 × 10²¹ V/m² where it is small.", "Where the asymmetry is near 1, Vzz's sign and axis say little.", "The remaining notes are on the crystal's structure and ground state.", "Learned potentials relaxed some other structures of this formula and put them higher, and DFT didn't calculate them, so one may still be lower."]}, "run_times": {"this_property": ["r²SCAN+rVV10 single point with electric field gradients (14 atoms, 448 k-points): 39 s on 4 vCPUs (Intel Xeon).", "r²SCAN+rVV10 single point with electric field gradients on a coarser k-mesh as a check (14 atoms, 216 k-points): 37 s on 4 vCPUs (Intel Xeon).", "r²SCAN+rVV10 single point (14 atoms, 216 k-points): 13 s on 16 vCPUs (AMD EPYC).", "Together these used 8.5 vCPU-minutes."]}}